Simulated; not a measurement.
{"formula": "Sc2MgAu4Ga", "space_group": "R-3m", "property": "relaxed structure and formation energy", "method": {"name": "r²SCAN", "program": "our DFT code", "known_error": "On alloys and other crystals with few anions or none in our tests, it missed measured formation enthalpies by 0.05 eV per atom and volumes by 1.5% on average. Its competing phases and elements may have used any of our builds. Put on one zero, their energies agreed within 0.13 meV per atom in nine of ten, but about one magnetic run in fifty ended in another state."}, "notes": ["A learned potential took the relaxation's first steps, and DFT finished it. No distortion of lower symmetry was looked for, except any that an order of spins or orbitals brings, so the crystal may be unstable against one.", "The values with spin–orbit coupling rest on a further run, with no atom moved. All the others leave it out. In our tests on six compounds, our DFT code and VASP differed by 0.01 eV per atom on average in the coupling's effect on the formation energy.", "The hull is built from a list of measured and predicted phases of these elements, in the same method. Most of those were relaxed by a learned potential and then loosely by DFT, which in a few left the potential's cell as it was.", "In our tests the cohesive energies of 22 transition metals missed by 0.4 eV per atom on average, and a compound carries its elements' errors in proportion.", "The states at the Fermi level are averaged over about 0.1 eV.", "A label such as Au1 counts that element's sites, in the structure's order.", "The formation energy is relative to hcp Sc (ferromagnetic in r²SCAN, unlike the real metal; the moments lower that metal by about 40 meV per Sc atom), hcp Mg, fcc Au and α-Ga.", "Our list of phases has no other structure of this formula, so none was compared."], "values": {"formation_energy_eV_per_atom": -0.713, "energy_above_hull_meV_per_atom": 70, "cohesive_energy_eV_per_atom": 4.0, "band_gap_eV": 0.0, "states_at_fermi_level_per_eV_per_atom": 0.4, "unenhanced_sommerfeld_coefficient_mJ_per_K2_per_mol_of_atoms": 0.94, "density_g_per_cm3": 11.18, "volume_Å3_per_atom": 18.04, "magnetic_order": "none", "formation_energy_with_spin_orbit_eV_per_atom": -0.73, "band_gap_with_spin_orbit_eV": 0.0, "states_at_fermi_level_with_spin_orbit_per_eV_per_atom": 0.37, "dimensions_of_bonding": 3, "is_polar": false, "nearest_neighbours_Å": {"Mg–Au": 2.81, "Sc–Au": 2.82, "Au–Ga": 2.88}, "neighbours": {"Sc": "8 Au at 2.82 to 2.90 Å, 3 Ga at 3.27 Å and 3 Mg at 3.34 Å", "Mg": "8 Au (2 at 2.81 and 6 at 2.84 Å) and 6 Sc at 3.34 Å", "Au1": "1 Mg at 2.81 Å, 4 Sc (3 at 2.82 and 1 at 2.87 Å), 3 Ga at 2.88 Å and 6 Au (3 at 3.30 and 3 at 3.38 Å)", "Au2": "3 Mg at 2.84 Å, 4 Sc (1 at 2.88 and 3 at 2.90 Å), 1 Ga at 2.93 Å and 6 Au (3 at 3.24 and 3 at 3.30 Å)", "Ga": "8 Au (6 at 2.88 and 2 at 2.93 Å) and 6 Sc at 3.27 Å"}, "lowest_mixture_of_other_formulas": [{"formula": "ScAu2", "space_group": "I4/mmm", "share_of_atoms": 0.375, "formation_energy_eV_per_atom": -0.874, "structure_is_from": "the Materials Project"}, {"formula": "ScAuGa", "space_group": "Imm2", "share_of_atoms": 0.375, "formation_energy_eV_per_atom": -0.805, "structure_is_by_analogy": true}, {"formula": "MgAu", "space_group": "Pm-3m", "share_of_atoms": 0.25, "formation_energy_eV_per_atom": -0.61, "structure_is_from": "the Materials Project"}], "energy_above_that_mixture_meV_per_atom": 70}, "structure": {"cell": {"a": 4.666, "c": 22.966}, "sites": [["Sc", "6c", 0, 0, 0.2472], ["Mg", "3a", 0, 0, 0], ["Au", "6c", 0, 0, 0.1222], ["Au", "6c", 0, 0, 0.3726], ["Ga", "3b", 0, 0, 0.5]], "relaxed_in": "r²SCAN", "before_relaxation": {"source": "a calculated one from the Alexandria database", "space_group": "R-3m", "cell": {"a": 4.707, "c": 23.144}, "sites": [["Sc", "6c", 0, 0, 0.2472], ["Mg", "3a", 0, 0, 0], ["Au", "6c", 0, 0, 0.1226], ["Au", "6c", 0, 0, 0.3728], ["Ga", "3b", 0, 0, 0.5]]}}, "notes_on_the_results": {"notes": ["No lower state came from starting with parallel or opposed spins."]}, "run_times": {"relaxation_and_ground_state": ["The learned potential PET-MAD, first guess at the structure, which DFT may not use (8 atoms): 20 s on 4 vCPUs (AMD EPYC).", "Our DFT code, r²SCAN single point, 9 runs: from 8 s (8 atoms, 64 k-points, spin-polarised) to 27 s (16 atoms, 128 k-points, spin-polarised, light settings) on 4 vCPUs (AMD EPYC), summing to 2.4 min.", "Our DFT code, r²SCAN single point, 2 runs (16 atoms, 128 k-points, spin-polarised, light settings): 15 to 20 s each on 16 vCPUs (AMD EPYC).", "Our DFT code, r²SCAN relaxation (8 atoms, 256 k-points, 5 steps): 19 s on 4 vCPUs (AMD EPYC).", "Our DFT code, r²SCAN relaxation (8 atoms, 784 k-points, 4 steps): 10 s on 16 vCPUs (AMD EPYC).", "Our DFT code, r²SCAN single point with band energies (8 atoms, 338 k-points, bands at 154 k-points): 21 s on 4 vCPUs (AMD EPYC).", "Our DFT code, r²SCAN single point with density of states (8 atoms, 196 k-points, 1,568-point k-mesh for the density of states): 14 s on 4 vCPUs (AMD EPYC).", "Our DFT code, r²SCAN+SOC single point with density of states (8 atoms, 196 k-points, 1,568-point k-mesh for the density of states): 22 s on 16 vCPUs (AMD EPYC).", "Together these used 32 vCPU-minutes."]}}